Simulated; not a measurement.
{"material": "amorphous SiO₂/largely crystalline HfO₂ with an oxide layer of 50% Po and 50% Ti", "family": "dipole layers between amorphous silica and largely crystalline hafnia", "design": {"dopant": "Po", "codopant": "Ti", "share": 50}, "added_cations_1e14_per_cm2": {"Po": 3.63, "Ti": 3.63}, "method": "Learned potentials made this structure. NEP89 quenched the two films, and PET-MAD relaxed them, and then, with every mass set to 25 u, melted the middle of the stack at 5000 K, held it at 3200 K for 4.5 ps, cooled it to 1400 K in 9 ps and then to 100 K, and relaxed it. r²SCAN at 500 eV (PAW, Γ point, dipole correction) then relaxed it for up to 12 steps, towards 0.12 eV/Å. Atoms tagged 0 stayed where the potentials put them, and those tagged 2 moved as one body. The undoped stacks' and crystalline oxides' values were calculated beforehand in the DFT code, with the same PAW files. A threshold shift is the vacuum step of a blank, which is the same stack with a layer of HfO₂, less this stack's.", "check_against_measurements": "This method missed its check: for six elements, differences between mean shifts were 0.32 V off, where 0.25 was allowed and predicting no change gives 0.44. That supports a large change's direction, and not its size. The other quantities are unchecked. No measured shift was compared for Po. Measured with Ti alone, in other stacks: about +0.25 V for 1 nm of its oxide (Maeng et al., Applied Physics Letters 96, 082905, 2010).", "limits": "There is no silicon channel, gate metal or fixed charge, and the layer was put at the interface by hand. The potentials have no explicit long-range electrostatics. PET-MAD's energies favour large dipoles more than r²SCAN's do, so it probably exaggerates differences between layers. The slab's free faces can set its gap. The melt's height is fixed by an assumed volume for each oxide, which the added thickness mostly repeats.", "note": "This is one small glass. Its step scatters from glass to glass by 0.6 to 1.2 V, depending on the layer, so only the mean of many is a prediction. A state's shares are as the DFT code divides it among the atoms, and another division would give other shares.", "zero_of_the_shifts": "The blank only adds HfO₂ to HfO₂, which should shift nothing, yet its vacuum step lies 0.26 ± 0.05 V from that of the stack with no layer, for an unknown cause. So the zero of these shifts is unsure by about that much, and those from the blank were mostly more negative than the measured ones.", "threshold_shift_of_all_cells_V": {"mean": -0.823, "standard_error": 0.069, "cells": 125, "mean_from_the_stack_with_no_layer": -0.55}, "r2SCAN": {"vacuum_step_hafnia_less_silica_eV": -1.41, "slab_gap_eV": 2.838, "highest_filled_state_shares": {"Si": 0.02, "O": 0.94, "Hf": 0.01, "Ti": 0.02, "Po": 0.01}, "lowest_empty_state_shares": {"Si": 0.0, "O": 0.25, "Hf": 0.04, "Ti": 0.62, "Po": 0.1}, "threshold_shift_V": -0.07, "largest_force_left_eV_per_angstrom": 0.039, "dopants": {"Po": {"effective_coordination_number": 4.1, "oxygen_bond_angstrom": 2.1, "share_of_its_oxygens_on_Si": 0.5, "share_of_its_oxygens_on_Hf": 0.29}, "Ti": {"effective_coordination_number": 4.4, "oxygen_bond_angstrom": 1.877, "share_of_its_oxygens_on_Si": 0.32, "share_of_its_oxygens_on_Hf": 0.63}}, "Si_O_Si_bridges": 40, "oxygens_on_one_Si": 16, "O_O_bonds": 0}, "structure_from_the_learned_potentials": {"cell_angstrom": [10.5, 10.5, 29.0], "elements": "Si O Si O O O O O O Si O O Si O O O Si O O O Si O O O Si O O O O O Si O Si Si Si Si Si Si O O O O O Si Si O O O Si O O Si O Si Si O O Si O Si O O O O Si O O O O O Si O O Hf O O O O O O O O Hf Hf O Hf O O Hf O O O O O O O O O Hf Hf Hf Hf Hf Hf Hf O Hf O O O O O Hf Hf Hf Hf O O O Hf O O O Hf O O O Hf O O O O O Hf Hf O O O O Hf O Hf O O O Ti O Po Ti Po O O Ti O O O Po O O O O O O O O Po O Ti", "tags": "001010011000010001111111000001010000111000110110110101100110010001101110211221221112112121212112221212111221111211212211222211222212122112121221111111111111111111111111", "positions_angstrom": [[4.132, 8.754, 5.805], [2.688, 8.373, 5.104], [2.013, 1.127, 14.5], [7.721, 10.191, 6.167], [5.439, 3.656, 15.131], [3.812, 10.216, 6.413], [1.936, 1.716, 5.924], [3.933, 3.078, 9.898], [4.094, 8.171, 12.238], [5.612, 3.394, 6.517], [0.353, 2.418, 8.014], [10.269, 0.332, 6.52], [8.254, 7.881, 8.341], [9.218, 2.778, 10.219], [8.756, 3.938, 7.776], [3.432, 5.638, 8.224], [9.342, 2.672, 8.607], [3.602, 0.426, 10.45], [1.232, 7.1, 12.346], [5.972, 1.471, 10.096], [4.61, 7.982, 10.715], [6.256, 4.099, 10.626], [5.219, 0.128, 12.443], [1.539, 6.139, 9.882], [0.407, 1.832, 6.475], [3.043, 1.366, 8.193], [9.001, 9.326, 8.324], [4.945, 4.82, 6.094], [0.233, 7.231, 5.425], [6.094, 3.034, 18.863], [9.237, 6.753, 5.864], [3.364, 7.976, 9.675], [8.638, 3.799, 6.149], [2.546, 6.866, 8.849], [3.883, 5.871, 6.669], [1.753, 7.31, 5.951], [0.997, 5.817, 11.366], [6.002, 5.04, 14.425], [5.583, 9.233, 10.299], [9.83, 2.774, 5.648], [2.514, 5.866, 5.773], [5.71, 3.415, 8.122], [1.778, 2.184, 10.781], [2.21, 2.945, 12.202], [7.04, 8.724, 5.948], [5.295, 6.527, 10.593], [0.129, 5.114, 17.02], [8.46, 1.379, 8.129], [5.531, 3.012, 9.679], [9.145, 8.176, 11.909], [4.424, 7.41, 6.694], [8.698, 6.786, 11.206], [5.634, 8.903, 5.143], [6.064, 5.446, 11.513], [5.174, 0.226, 10.834], [9.16, 6.843, 7.486], [8.917, 5.226, 5.436], [3.003, 1.76, 9.766], [8.102, 7.233, 9.773], [3.354, 1.25, 6.625], [6.888, 8.104, 7.469], [9.888, 5.681, 11.174], [7.098, 3.296, 5.852], [4.581, 2.198, 6.113], [8.854, 0.055, 7.279], [9.516, 0.393, 12.268], [7.56, 4.583, 14.362], [1.863, 7.658, 7.57], [7.493, 6.062, 11.944], [4.438, 0.564, 17.765], [6.613, 1.569, 19.296], [8.114, 7.74, 5.201], [9.16, 1.538, 23.842], [10.091, 1.469, 17.085], [10.194, 1.461, 19.452], [6.351, 1.536, 23.892], [9.161, 5.04, 23.84], [9.913, 10.036, 17.766], [1.421, 3.287, 22.081], [3.916, 8.537, 23.843], [3.174, 4.921, 19.96], [8.669, 2.804, 17.822], [9.942, 6.493, 19.914], [10.455, 10.285, 23.469], [5.331, 1.146, 20.186], [7.685, 3.287, 15.951], [3.911, 1.543, 23.838], [0.297, 4.551, 19.678], [7.788, 1.538, 22.369], [3.251, 8.082, 17.789], [3.952, 6.786, 21.883], [1.145, 2.67, 17.498], [9.167, 8.539, 23.843], [0.293, 8.913, 14.131], [1.44, 6.667, 19.002], [3.908, 5.04, 23.844], [6.35, 5.036, 23.894], [3.946, 3.294, 21.883], [5.957, 10.362, 16.714], [5.205, 6.787, 23.469], [1.749, 4.615, 18.122], [2.54, 5.038, 22.367], [6.716, 7.604, 18.797], [9.255, 3.265, 19.709], [4.241, 3.063, 19.792], [6.671, 3.288, 22.08], [10.458, 6.787, 23.465], [5.138, 6.355, 18.346], [3.377, 3.129, 17.995], [7.888, 1.646, 20.318], [9.281, 2.258, 15.382], [9.197, 3.286, 21.886], [1.215, 8.708, 18.238], [3.816, 10.272, 19.68], [7.788, 5.038, 22.369], [3.617, 7.004, 19.559], [9.2, 10.286, 21.885], [1.102, 5.038, 23.89], [10.438, 8.592, 19.862], [9.151, 10.188, 19.638], [1.101, 1.536, 23.896], [6.357, 8.539, 23.895], [6.674, 10.286, 22.077], [5.201, 3.288, 23.467], [6.661, 1.494, 15.844], [5.134, 9.977, 14.92], [6.676, 6.789, 22.082], [5.208, 10.286, 23.467], [1.424, 10.288, 22.081], [3.951, 10.284, 21.886], [8.302, 5.087, 20.258], [9.201, 6.789, 21.883], [7.803, 5.102, 16.88], [2.544, 8.538, 22.369], [2.537, 1.538, 22.37], [2.896, 1.595, 20.266], [3.307, 1.724, 15.348], [1.427, 6.789, 22.075], [6.542, 8.503, 17.118], [10.451, 3.286, 23.469], [3.374, 7.939, 15.025], [7.793, 8.538, 22.37], [1.108, 8.536, 23.892], [2.595, 8.692, 20.253], [7.221, 0.38, 18.362], [9.2, 6.129, 16.688], [5.496, 6.255, 15.37], [0.972, 7.055, 14.796], [4.143, 6.851, 16.503], [5.278, 1.852, 13.914], [7.804, 8.649, 20.226], [2.914, 5.606, 16.718], [2.691, 1.526, 17.204], [9.521, 6.507, 14.879], [1.618, 4.475, 12.054], [1.348, 2.194, 13.425], [0.348, 9.236, 12.157], [1.153, 0.768, 15.819], [3.745, 2.789, 12.636], [2.13, 0.055, 18.27], [5.115, 8.567, 19.713], [7.179, 2.113, 12.752], [2.523, 10.354, 13.607], [5.346, 5.195, 12.932], [0.516, 7.843, 16.609], [9.099, 2.362, 12.338], [8.794, 7.018, 18.363], [3.976, 9.159, 13.772]]}, "structure_after_r2SCAN": {"cell_angstrom": [10.5, 10.5, 29.0], "elements": "Si O Si O O O O O O Si O O Si O O O Si O O O Si O O O Si O O O O O Si O Si Si Si Si Si Si O O O O O Si Si O O O Si O O Si O Si Si O O Si O Si O O O O Si O O O O O Si O O Hf O O O O O O O O Hf Hf O Hf O O Hf O O O O O O O O O Hf Hf Hf Hf Hf Hf Hf O Hf O O O O O Hf Hf Hf Hf O O O Hf O O O Hf O O O Hf O O O O O Hf Hf O O O O Hf O Hf O O O Ti O Po Ti Po O O Ti O O O Po O O O O O O O O Po O Ti", "tags": "001010011000010001111111000001010000111000110110110101100110010001101110211221221112112121212112221212111221111211212211222211222212122112121221111111111111111111111111", "positions_angstrom": [[4.132, 8.754, 5.805], [2.688, 8.373, 5.104], [2.078, 1.368, 14.365], [7.721, 10.191, 6.167], [5.526, 3.881, 15.097], [3.812, 10.216, 6.413], [1.936, 1.716, 5.924], [3.932, 3.152, 9.866], [4.114, 8.342, 12.154], [5.612, 3.394, 6.517], [0.353, 2.418, 8.014], [10.269, 0.332, 6.52], [8.254, 7.881, 8.341], [9.229, 2.816, 10.218], [8.756, 3.938, 7.776], [3.432, 5.638, 8.224], [9.342, 2.672, 8.607], [3.614, 0.522, 10.481], [1.266, 7.284, 12.212], [5.987, 1.563, 10.089], [4.611, 8.087, 10.642], [6.262, 4.211, 10.581], [5.319, 0.243, 12.407], [1.454, 6.184, 9.804], [0.407, 1.832, 6.475], [3.043, 1.366, 8.193], [9.001, 9.326, 8.324], [4.945, 4.82, 6.094], [0.233, 7.231, 5.425], [6.186, 3.416, 18.535], [9.237, 6.753, 5.864], [3.336, 8.015, 9.648], [8.638, 3.799, 6.149], [2.546, 6.866, 8.849], [3.883, 5.871, 6.669], [1.753, 7.31, 5.951], [0.984, 5.955, 11.326], [6.016, 5.254, 14.318], [5.582, 9.334, 10.209], [9.83, 2.774, 5.648], [2.514, 5.866, 5.773], [5.71, 3.415, 8.122], [1.768, 2.284, 10.719], [2.235, 3.099, 12.1], [7.04, 8.724, 5.948], [5.295, 6.634, 10.523], [0.232, 5.53, 16.731], [8.46, 1.379, 8.129], [5.534, 3.091, 9.678], [9.12, 8.327, 11.85], [4.424, 7.41, 6.694], [8.678, 6.892, 11.231], [5.634, 8.903, 5.143], [6.05, 5.559, 11.455], [5.199, 0.312, 10.798], [9.16, 6.843, 7.486], [8.917, 5.226, 5.436], [3.008, 1.829, 9.743], [8.099, 7.239, 9.768], [3.354, 1.25, 6.625], [6.888, 8.104, 7.469], [9.866, 5.785, 11.254], [7.098, 3.296, 5.852], [4.581, 2.198, 6.113], [8.854, 0.055, 7.279], [9.551, 0.568, 12.266], [7.587, 4.828, 14.226], [1.863, 7.658, 7.57], [7.439, 6.212, 11.954], [4.566, 0.966, 17.588], [6.709, 1.982, 19.057], [8.114, 7.74, 5.201], [9.259, 1.976, 23.607], [10.173, 1.845, 16.873], [10.273, 1.882, 19.204], [6.45, 1.973, 23.657], [9.26, 5.478, 23.604], [9.998, 10.42, 17.56], [1.52, 3.725, 21.845], [4.015, 8.974, 23.608], [3.236, 5.334, 19.737], [8.762, 3.201, 17.61], [10.042, 6.941, 19.69], [10.554, 10.723, 23.233], [5.444, 1.594, 19.98], [7.683, 3.595, 15.846], [4.01, 1.981, 23.603], [0.364, 4.978, 19.431], [7.887, 1.975, 22.134], [3.353, 8.45, 17.55], [4.051, 7.224, 21.648], [1.229, 3.072, 17.221], [9.265, 8.976, 23.607], [0.432, 9.178, 13.932], [1.53, 7.083, 18.771], [4.007, 5.478, 23.608], [6.449, 5.474, 23.658], [4.044, 3.732, 21.648], [6.053, 10.649, 16.582], [5.304, 7.225, 23.234], [1.813, 5.003, 17.896], [2.638, 5.476, 22.132], [6.825, 7.918, 18.614], [9.331, 3.699, 19.49], [4.347, 3.489, 19.562], [6.77, 3.725, 21.844], [10.556, 7.225, 23.229], [5.216, 6.709, 18.166], [3.456, 3.53, 17.786], [7.97, 2.098, 20.084], [9.288, 2.588, 15.173], [9.296, 3.724, 21.65], [1.31, 9.119, 18.01], [3.937, 10.689, 19.486], [7.886, 5.475, 22.133], [3.691, 7.41, 19.342], [9.299, 10.723, 21.65], [1.2, 5.476, 23.655], [10.543, 9.011, 19.649], [9.243, 10.592, 19.424], [1.199, 1.974, 23.661], [6.456, 8.976, 23.659], [6.773, 10.724, 21.841], [5.299, 3.725, 23.231], [6.767, 1.704, 15.588], [5.112, 10.297, 14.851], [6.775, 7.226, 21.847], [5.307, 10.723, 23.232], [1.523, 10.725, 21.845], [4.049, 10.722, 21.65], [8.358, 5.533, 20.01], [9.299, 7.226, 21.647], [7.853, 5.466, 16.713], [2.642, 8.976, 22.134], [2.636, 1.976, 22.134], [3.006, 2.034, 20.023], [3.359, 2.017, 15.193], [1.526, 7.227, 21.839], [6.691, 8.802, 16.926], [10.55, 3.724, 23.234], [3.398, 8.209, 14.851], [7.891, 8.975, 22.135], [1.206, 8.974, 23.656], [2.696, 9.116, 20.018], [7.332, 0.764, 18.164], [9.235, 6.495, 16.46], [5.556, 6.545, 15.175], [1.033, 7.322, 14.662], [4.22, 7.191, 16.31], [5.375, 2.039, 13.816], [7.907, 9.037, 19.992], [2.982, 5.961, 16.498], [2.786, 1.921, 17.029], [9.551, 6.9, 14.67], [1.655, 4.626, 11.977], [1.342, 2.406, 13.324], [0.297, 9.408, 11.986], [1.205, 1.033, 15.672], [3.756, 2.894, 12.535], [2.244, 0.453, 18.074], [5.224, 8.973, 19.447], [7.202, 2.325, 12.649], [2.622, 10.623, 13.468], [5.291, 5.282, 12.849], [0.637, 8.255, 16.384], [9.134, 2.523, 12.329], [8.918, 7.428, 18.123], [4.037, 9.428, 13.633]]}, "run_times": ["melt and quench of 2 cells with the learned potential PET-MAD, 64 runs (168 atoms): 2,137 to 4,847 s each on 4 vCPUs (AMD EPYC, Intel Xeon).", "r²SCAN relaxation, 127 runs (168 atoms): 443 to 2,405 s each on 16 vCPUs (AMD EPYC, Intel Xeon).", "HSE06 single point, 4 runs (168 atoms): 873 to 1,854 s each on 16 vCPUs (AMD EPYC, Intel Xeon)."]}